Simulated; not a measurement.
{"formula": "SrZnSbF", "space_group": "P4/nmm", "property": "surface energy and band edges", "of": {"face": "(1 0 1)", "termination": "Sb, with ZnF at 0.69 Å beneath it as cut"}, "method": {"name": "r²SCAN on a slab, with HSE06 for the band edges that are marked so", "program": "dft", "known_error": "In our tests on ten faces, ionisation energies were on average 0.4 eV off in HSE06 and 0.8 in r²SCAN, and up to 1.1 and 1.7 too low (MgO), and seven faces' affinities 0.3 and 0.4 eV off on average, and up to 0.9 and 1.2; the surface energy is untested."}, "notes": ["The band edges are the crystal's own, and leave out the face's states in the gap.", "The cut breaks 9.0 Sr–Sb (3.50 Å), 4.5 Sr–F (2.51 Å), 4.5 Zn–Sb (2.73 Å) and 4.5 Zn–Zn (3.04 Å) bonds per nm², for the two new faces together.", "The Zn–Zn pairs were taken for bonds by their distances alone. Here those atoms are at most weakly bonded to each other, so those pairs are better read as contacts.", "The slab is bare and stoichiometric. A learned potential (PET-OMat) chose its cut and starting positions, from which r²SCAN relaxed it, with its middle held. A reconstruction may have been missed.", "The remaining notes are on the crystal's structure and ground state.", "With spin–orbit coupling a gap in r²SCAN is usually too narrow, so it needn't be nearer the real one than the gap without."], "caution": "Some of these results are doubtful; see the notes after them.", "values": {"surface_energy_J_per_m2": 0.55, "ionisation_energy_eV": 4.21, "electron_affinity_eV": 4.04, "ionisation_energy_hse06_eV": 4.39, "electron_affinity_hse06_eV": 3.83, "filled_surface_states_above_valence_top_eV": 0.23, "tensile_surface_stress_averaged_over_directions_N_per_m": 0.5, "outer_atoms_move_out_from_slab_middle_A": {"Sb": 0.15}}, "structure": {"origin_choice": 2, "cell": {"a": 4.296, "c": 9.467}, "sites": [["Sr", "2c", 0.25, 0.25, 0.3619], ["Zn", "2a", 0.75, 0.25, 0], ["Sb", "2c", 0.25, 0.25, 0.8227], ["F", "2b", 0.75, 0.25, 0.5]], "relaxed_in": "r²SCAN", "starting_structure": "a calculated one from the Materials Project", "slab": {"atoms": 40, "thickness_A": 19.6, "surface_cell": {"a": 4.3, "b": 10.4, "gamma": 90.0}}}, "ground_state": {"method": "r²SCAN", "program": "dft", "energy_above_hull_meV_per_atom": 0, "magnetic_order": "none"}, "notes_on_the_results": {"notes": ["The values leave out spin–orbit coupling, which takes the crystal's gap from 0.17 to 0.00 eV, and can move both band edges. If it inverts the bands, the real face may have states that cross the gap.", "Another cut of this face gives 0.55 J/m².", "The remaining notes are on the crystal's structure and ground state.", "In r²SCAN, a gap as narrow as this crystal's is often half the real one, or less."]}, "run_times": {"this_property": ["The learned potential PET-OMat, first guess at the structure, which DFT may not use (8 atoms): 10 s on 4 vCPUs (AMD EPYC).", "The learned potential PET-OMat, screening and relaxations of candidate slabs, 3 runs (at most 128 atoms): from 25 s (1 face) to 3.4 min (12 faces) on 16 vCPUs (Intel Xeon), summing to 4.3 min.", "r²SCAN relaxation in a fixed cell, 8 runs (cell with vacuum): from 21 s (24 atoms, 18 k-points, 7 steps) to 58 s (40 atoms, 18 k-points, 6 steps) on 16 vCPUs (AMD EPYC), summing to 4.8 min.", "r²SCAN single point, 8 runs (21 k-points, cell with vacuum): from 13 s (24 atoms) to 37 s (48 atoms) on 16 vCPUs (AMD EPYC), summing to 3.0 min.", "r²SCAN single point, 7 runs: from 12 s (8 atoms, 168 k-points) to 57 s (32 atoms, 8 k-points, cell with vacuum) on 4 vCPUs (AMD EPYC), summing to 3.5 min.", "r²SCAN single point with band energies, 4 runs (21 k-points, bands at 21 k-points, cell with vacuum): from 52 s (40 atoms) to 1.9 min (48 atoms) on 16 vCPUs (AMD EPYC), summing to 4.8 min.", "r²SCAN single point with band energies (8 atoms, 147 k-points, bands at 1 k-point): 10 s on 4 vCPUs (AMD EPYC).", "HSE06 single point (8 atoms, 147 k-points): 18 s on 16 vCPUs (AMD EPYC).", "HSE06 single point with band energies, 5 runs (8 atoms, 147 k-points): from 26 s (bands at 5 k-points) to 37 s (bands at 9 k-points) on 16 vCPUs (AMD EPYC), summing to 2.7 min.", "HSE06 single point, 4 runs (8 k-points, cell with vacuum): from 7.7 min (24 atoms) to 32 min (32 atoms) on 16 vCPUs (AMD EPYC), summing to 66 min.", "Together these used 23 vCPU-hours.", "These runs were for 4 cuts of its faces together."]}}